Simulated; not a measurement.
{"step": "CH3C(CH2)CH3* → CH3C(CH)CH3* + H*", "face": "γ-TiAl(110)", "about": "Part of a network of reactions for the thermal atomic layer deposition of TiAl on itself. The slab was cut from the crystal at rev-vdW-DF2's lattice (a = 2.808, c = 4.064 Å), and is 8.4 Å thick, with its lowest 57% of atoms held and Al outermost. Its indices are those of the usual four-atom cell, whose a is √2 times that one. In rev-vdW-DF2 it had the lowest surface energy, by only 1 to 3%, of 8 endings of 5 low-index faces that aren't polar, each in its smallest cell, at chemical potentials midway between those of the film's equilibria with its two neighbouring solids. In rev-vdW-DF2's tests of this slab with Cl, CO and an adatom, a finer k-mesh than the energies' moved an energy of adsorption by up to 0.02 eV (1.3%), a wider cell (where the site was the same) by 0.02 eV (1.4%), and more held layers by 0.09 eV (6.0%), where the percentages are of those energies' mean size. The film is taken to be this form of the crystal, though it may grow in another, or be amorphous. The clean slab has no moment in rev-vdW-DF2, but r²SCAN+rVV10 has a magnetic state that is 5 meV an atom lower, which isn't used.", "method": "Plane-wave PAW DFT in our DFT code. rev-vdW-DF2 made the structures and vibrations, from starts that learned potentials proposed, and r²SCAN+rVV10, optB88-vdW and RPBE are single points on those structures. optB88-vdW is close kin to rev-vdW-DF2, so their agreement shows little, and RPBE has no dispersion, so it binds large fragments too weakly. A star marks what is adsorbed. Each fragment is alone in its cell on a clean face, where a film that grows is crowded and rough. Energies are electronic, with no zero-point energy unless they say so. The slab is Al48Ti36, with its lowest 48 atoms held, in a cell of 1.37 nm² by 27.5 Å, with a dipole correction. Its k-mesh is 2×2 shifted for structures and 3×3 for energies, which are extrapolated from a Gaussian smearing of 0.2 eV. Each energy had a search for lower electronic states. rev-vdW-DF2's also tested for a magnet, and the other methods have spin only where it found one. Wavenumbers are with the slab held still, so by the reduced mass the stretch of a bond to one of its atoms is too low, by up to about half where that atom is much the lighter. Reactants and products are each at their lowest found, and apart, from runs that aren't among those timed here. Free molecules and solids were relaxed in rev-vdW-DF2 too, in cells and meshes of their own, and each method has one cutoff for them and the slab. Atoms count as bonded within 1.22 times the sum of their covalent radii plus 0.1 Å, and hollows of different stacking aren't told apart.", "search": "The learned potential PET-MAD began 18 scans and 40 guesses with the bonds half made, and refined the lowest, which it also tried at 24 other places. Another learned potential climbed from 32 copies of the lowest tops. DFT tried 3 of the lowest paths, and a lower one may exist. Moves between sites and conformers are taken to be faster than the step. One calculator jumped between all these structures, which is the likely cause of any warning on its trajectory's energy.", "known_errors": ["Against 15 barriers of small molecules on Ru, Rh, Ir and NiAl, derived from measurements (three are those of functionals that match molecular beams, one of them RPBE), the mean absolute error was 0.41 eV (46% of the mean size) in rev-vdW-DF2, 0.50 (55%) in r²SCAN+rVV10, 0.35 (39%) in optB88-vdW and 0.16 (18%) in RPBE. On average rev-vdW-DF2 put the 7 from the gas 0.56 eV (77%) too low, the 5 splittings on the surface 0.29 eV (31%) too low and the 3 recombinations 0.28 eV (22%) too high. In rev-vdW-DF2, 29 differences between them of over 0.2 eV (0.87 on average) were 58% off, and 86% had the right sign. So rev-vdW-DF2 missed our pass mark (0.2 eV and 25%, with differences under 50% off and 85% right in sign). RPBE met it. Trends between faces are barely tested. No measured case had a halogen, a precursor or a large ligand, or was on Mo or a silicide.", "A random 162 steps were searched again on PET-MAD alone, about three times as hard and from another seed. In rev-vdW-DF2 its top was over 0.1 eV lower (about 14% of a typical barrier) in 24, and that much higher in 11. Only 10 of the lower ones were converged saddles that lead to the products, and those were at most 0.5 eV lower.", "As a test of the program alone, VASP made r²SCAN+rVV10 single points on the same structures for 1099 steps of smaller fragments without spin. Its barriers differed from our DFT code's by a mean 0.004 eV (0.6% of their mean size), and by at most 0.03."], "outcome": "The top is a saddle that was converged on DFT's forces, with a negative curvature along its mode. DFT relaxations from its two sides gave the structures before and after it. Those could stop at 0.05 eV/Å, so either may be a shelf and no true minimum.", "top_above_the_reactants_eV": {"rev-vdW-DF2": 0.77, "r²SCAN+rVV10": 0.81, "optB88-vdW": 0.92, "RPBE": 1.28, "range": "0.51 eV, 54% of their mean size (0.15 eV without RPBE)"}, "top_above_the_free_molecule_eV": {"rev-vdW-DF2": 0.25, "r²SCAN+rVV10": 0.25, "optB88-vdW": 0.34, "RPBE": 1.37, "range": "1.12 eV, 203% of their mean size (0.09 eV without RPBE)", "signs": "agree"}, "reaction_energy_eV": {"rev-vdW-DF2": -0.33, "r²SCAN+rVV10": -0.35, "optB88-vdW": -0.23, "RPBE": 0.22, "range": "0.57 eV, 202% of their mean size (0.12 eV without RPBE)", "signs": "differ, but only by RPBE's"}, "rates": {"about": "By transition-state theory, at kT/h over the highest in free energy of the top and the two sides, with no tunnelling, diffusion or count of equivalent paths. Where two fragments meet, a constant is per site, and is to be multiplied by both coverages. The adsorbate's atoms vibrate harmonically on a rigid slab, with imaginary modes and those under 50 cm⁻¹ raised to that, which understates the entropy of what is loosely bound.", "°C": [200, 300, 400], "forward": {"rev-vdW-DF2_zero_point_change_to_the_top_eV": -0.24, "rev-vdW-DF2_prefactor_over_the_top_at_300_°C_per_s": "1.3e+11", "log10_rate_constant_per_s": {"rev-vdW-DF2": [5.5, 6.5, 7.2], "r²SCAN+rVV10": [5.0, 6.1, 6.9], "optB88-vdW": [3.9, 5.2, 6.1], "RPBE": [0.0, 2.0, 3.4], "range": [5.5, 4.5, 3.8], "range_without_RPBE": [1.6, 1.3, 1.1]}}, "backward": {"rev-vdW-DF2_zero_point_change_to_the_top_eV": -0.07, "rev-vdW-DF2_prefactor_over_the_top_at_300_°C_per_s": "1.2e+13", "log10_rate_constant_per_s": {"rev-vdW-DF2": [2.0, 4.0, 5.4], "r²SCAN+rVV10": [1.4, 3.5, 5.0], "optB88-vdW": [1.5, 3.6, 5.0], "RPBE": [2.4, 4.4, 5.7], "range": [1.0, 0.9, 0.7], "range_without_RPBE": [0.6, 0.5, 0.4]}}, "from_the_gas": {"about": "Of an ideal gas that is trapped at every collision, and then either leaves or takes this step, on 15 sites a nm².", "collisions_per_site_and_s_at_10_Pa": [11000.0, 9800.0, 9000.0], "log10_chance_per_collision": {"rev-vdW-DF2": [-5.4, -5.2, -5.0], "r²SCAN+rVV10": [-5.4, -5.2, -5.0], "optB88-vdW": [-6.3, -6.0, -5.7], "RPBE": [-17.3, -15.0, -13.4], "range": [11.9, 9.8, 8.4], "range_without_RPBE": [0.9, 0.8, 0.7]}}}, "in_rev-vdW-DF2": {"apart": {"CH3C(CH2)CH3*": "no bond to the slab", "CH3C(CH)CH3*": "C to 2 Al and 2 Ti; H to 1 Ti; C to 1 Al", "H*": "H to 1 Al and 2 Ti"}, "along_the_path": {"before": {"eV_against_the_top_on_the_structures_mesh": -0.31, "parting_C1–H2_Å": 1.15, "bonded": "C to 1 Al and 2 Ti; H to 1 Ti (×2); C to 1 Al"}, "top": {"eV_against_the_top_on_the_structures_mesh": 0.0, "parting_C1–H2_Å": 1.56, "bonded": "C to 1 Al and 2 Ti; H to 1 Ti (×2); C to 1 Al"}, "after": {"eV_against_the_top_on_the_structures_mesh": -1.15, "parting_C1–H2_Å": 2.92, "bonded": "C to 2 Al and 2 Ti; H to 1 Al and 2 Ti; H to 1 Ti; C to 1 Al"}}, "at_the_top": {"bonds_to_the_slab_Å": {"C1–Al(s)": [2.13], "C1–Ti(s)": [2.24, 2.26], "H2–Ti(s)": [1.88], "H3–Ti(s)": [1.9], "C4–Al(s)": [2.17]}, "own_bonds_Å": {"C1–H3": 1.18, "C1–C4": 1.47, "C4–C5": 1.52, "C4–C9": 1.51}, "bader_charge_e": -1.79, "bader_charges_e": {"C1": -0.92, "C4": -0.35, "C5": 0.01, "C9": 0.02}, "work_function_eV": {"clean": 4.29, "with_it": 3.97}, "d_band_centre_of_the_bonded_atoms_when_clean_eV": 1.13, "largest_move_of_a_slab_atom_Å": 0.42, "wavenumbers_cm-1": "1008i 100 117 141 189 216 223 254 373 403 491 516 559 633 768 919 962 971 1034 1143 1233 1304 1340 1359 1402 1419 1424 1438 1452 2090 2874 2881 2925 2938 2991 2993", "structure_Å": "C1 0.00 0.00 0.61; H2 0.95 1.24 0.55; H3 0.48 -1.07 0.67; C4 -0.69 0.10 1.91; C5 -0.61 -1.09 2.84; H6 0.35 -1.09 3.39; H7 -0.68 -2.05 2.30; H8 -1.42 -1.06 3.58; C9 -0.66 1.40 2.68; H10 -0.70 2.30 2.04; H11 -1.50 1.46 3.40; H12 0.28 1.48 3.26; Ti(s) 0.22 -1.34 -1.20; Ti(s) 0.22 1.33 -1.18; Al(s) -2.10 0.01 0.27"}}, "notes": ["No barrier was sought between the gas and its adsorbed state."], "run_times": ["a search for a fragment's poses with the learned potential PET-MAD (96 atoms): 607 s on 16 vCPUs (AMD EPYC).", "a search for a step's saddles with the learned potential PET-MAD (96 atoms): 1,471 s on 16 vCPUs (Intel Xeon).", "rev-vdW-DF2 search for a saddle and its ends in our DFT code, with the learned potential PET-MAD choosing the steps (96 atoms): 1,343 s on 16 vCPUs (Intel Xeon).", "rev-vdW-DF2 relaxation of a slab in our DFT code (84 atoms): 24 s on 16 vCPUs (AMD EPYC).", "rev-vdW-DF2 single point on a slab in our DFT code, with a search for lower electronic states, 3 runs (84 to 96 atoms): 22 to 492 s each on 16 vCPUs (AMD EPYC, Intel Xeon).", "r²SCAN+rVV10 single point on a slab in our DFT code, with a search for lower electronic states, 2 runs (84 to 96 atoms): 122 to 153 s each on 16 vCPUs (AMD EPYC).", "optB88-vdW single point on a slab in our DFT code, with a search for lower electronic states, 2 runs (84 to 96 atoms): 37 to 48 s each on 16 vCPUs (AMD EPYC).", "RPBE single point on a slab in our DFT code, with a search for lower electronic states, 2 runs (84 to 96 atoms): 27 to 35 s each on 16 vCPUs (AMD EPYC).", "searches for saddles and their ends with a learned potential, and not DFT (96 atoms): 21 s on one shared H100.", "rev-vdW-DF2 force constants of an adsorbate by finite differences in our DFT code, 2 runs (96 atoms): 562 to 1,019 s each on 16 vCPUs (AMD EPYC, Intel Xeon)."]}